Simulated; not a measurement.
{"formula": "RbSr2Ta3O10", "space_group": "P4/mmm", "property": "spin–orbit splittings at the band edges", "method": {"name": "r²SCAN with spin–orbit coupling", "program": "dft", "known_error": "In our tests on 11 semiconductors with no atom heavier than tellurium, r²SCAN's split-off energies were typically 5% under the measured ones (in Carrier and Wei, arXiv:cond-mat/0403409), while its gaps are usually too narrow, and its spin splittings have had only one test against measurement (Sakano et al., arXiv:1205.3005)."}, "notes": ["The bands, and so the gap, were made self-consistent with spin–orbit coupling, with no atom moved.", "The crystal has an inversion, which with time reversal keeps every level twofold, so no band's spins are split.", "Coordinates of k are in the reciprocal axes of the conventional cell.", "The remaining notes are on the crystal's structure and ground state.", "The gap in r²SCAN is typically 20 to 30% too narrow, by our tests."], "structure": {"cell": {"a": 3.925, "c": 15.313}, "sites": [["Rb", "1a", 0, 0, 0], ["Sr", "2g", 0, 0, 0.3539], ["Ta", "1d", 0.5, 0.5, 0.5], ["Ta", "2h", 0.5, 0.5, 0.2145], ["O", "2e", 0, 0.5, 0.5], ["O", "2h", 0.5, 0.5, 0.0989], ["O", "2h", 0.5, 0.5, 0.3722], ["O", "4i", 0, 0.5, 0.2415]], "relaxed_in": "r²SCAN", "starting_structure": "a calculated one, made by putting other elements into a structure from the Materials Project or the Crystallography Open Database and relaxing it with the learned potential PET-OMat"}, "values": {"r²SCAN_gap_without_the_coupling_eV": 2.59, "r²SCAN_gap_with_the_coupling_eV": 2.57, "valence_top_at": "A", "conduction_bottom_at": "near k = (0, 0, 0.25)", "valence_spin_splitting_meV": 0, "valence_spin_splitting_coefficient_α_eV_Å": 0, "conduction_spin_splitting_meV": 0, "conduction_spin_splitting_coefficient_α_eV_Å": 0}, "ground_state": {"method": "r²SCAN", "program": "dft", "energy_above_hull_meV_per_atom": 7, "magnetic_order": "none"}, "notes_on_the_results": {"notes": ["Without the coupling, neither edge is a threefold level that lies clear of the other bands, so no split-off energy is given."]}, "run_times": {"this_property": ["r²SCAN+SOC single point with band energies (16 atoms, 36 k-points, with a search for the band edges over many further k-points): 12 s on 16 vCPUs (AMD EPYC)."]}}